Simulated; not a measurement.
{"formula": "(ClF2)(BF4)", "space_group": "P2_1/c", "property": "relaxed structure and formation energy", "method": {"name": "r²SCAN+rVV10", "program": "dft", "known_error": "On crystals of molecules or chains in our tests, it missed measured formation enthalpies by 0.07 eV per atom and volumes by 3% on average; but in 131 F-rich crystals, r²SCAN+rVV10, mostly without a U, made every volume smaller than the measured one, by 6% on average. Its competing phases and elements may have used any of our builds. Put on one zero, their energies agreed within 0.13 meV per atom in nine of ten, but about one magnetic run in fifty ended in another state."}, "notes": ["A learned potential took the relaxation's first steps, and DFT finished it. No distortion of lower symmetry was looked for, except any that an order of spins or orbitals brings, so the crystal may be unstable against one.", "The hull is built from a list of measured and predicted phases of these elements, in the same method. Most of those were relaxed by a learned potential and then loosely by DFT, which in a few left the potential's cell as it was.", "The cohesive energy is relative to free atoms, and not to free molecules.", "A label such as F1 counts that element's sites, in the structure's order.", "Our list of phases has no other structure of this formula, so none was compared.", "In a crystal of molecules, the gap in r²SCAN+rVV10 was typically 35 to 45% narrower than by G₀W₀ in our tests."], "values": {"formation_energy_eV_per_atom": -1.911, "energy_above_hull_meV_per_atom": 0, "cohesive_energy_eV_per_atom": 3.53, "band_gap_eV": 4.02, "gap_is_direct": false, "least_direct_gap_eV": 4.03, "density_g_per_cm3": 2.58, "volume_Å3_per_atom": 12.89, "magnetic_order": "none", "dimensions_of_bonding": 0, "is_polar": false, "nearest_neighbours_Å": {"B–F": 1.37, "Cl–F": 1.59}, "neighbours": {"B": "4 F at 1.37 to 1.44 Å", "Cl": "2 F at 1.59 Å (95° apart)", "F1, F2, F3 and F4": "1 B at 1.37 to 1.44 Å", "F5 and F6": "1 Cl at 1.59 Å"}, "lowest_mixture_of_other_formulas": [{"formula": "BF3", "space_group": "P2_1/c", "share_of_atoms": 0.5, "formation_energy_eV_per_atom": -3.015, "structure_is_from": "the Materials Project"}, {"formula": "ClF3", "space_group": "Pnma", "share_of_atoms": 0.5, "formation_energy_eV_per_atom": -0.734, "structure_is_from": "the Materials Project"}], "energy_above_that_mixture_meV_per_atom": -36}, "measured": ["Measured on ClF2BF4 (phase not stated): formation enthalpy -333.3 kcal/mol (298 K).", "Measured on ClF2BF4 (phase not stated): formation enthalpy -333.3 kcal/mol, or -1.807 eV/atom (298 K).", "Measured: volume 13.72 Å³/atom (diffraction)."], "structure": {"cell": {"a": 5.5, "b": 8.71, "c": 9.557, "beta": 115.67}, "sites": [["B", "4e", 0.0678, 0.002, 0.3183], ["Cl", "4e", 0.3302, 0.7228, 0.1131], ["F", "4e", 0.0833, 0.6562, 0.8635], ["F", "4e", 0.1375, 0.0149, 0.1977], ["F", "4e", 0.2107, 0.545, 0.2336], ["F", "4e", 0.2232, 0.0902, 0.4451], ["F", "4e", 0.4319, 0.6458, 0.5352], ["F", "4e", 0.4801, 0.2265, 0.7138]], "relaxed_in": "r²SCAN+rVV10", "before_relaxation": {"source": "a calculated one from the Materials Project", "space_group": "P2_1/c", "cell": {"a": 5.607, "b": 8.743, "c": 9.671, "beta": 116.03}, "sites": [["B", "4e", 0.0665, 0.0011, 0.3189], ["Cl", "4e", 0.3297, 0.7214, 0.1143], ["F", "4e", 0.0834, 0.6558, 0.8689], ["F", "4e", 0.1284, 0.0084, 0.1967], ["F", "4e", 0.2076, 0.5446, 0.231], ["F", "4e", 0.2245, 0.092, 0.4417], ["F", "4e", 0.43, 0.6474, 0.538], ["F", "4e", 0.4823, 0.229, 0.7132]]}}, "notes_on_the_results": {"notes": ["The strongest bonds, judged by their lengths, form separate BF₄ and ClF₂ groups, and the shortest contact between those is Cl–F at 2.19 Å.", "The formation energy is relative to α-rhombohedral B, Cl₂ molecules and F₂ molecules.", "The relaxed crystal is itself among the listed phases, one from the Materials Project, and the Materials Project or the COD lists a sample in its space group.", "No moments survive from a start with parallel spins.", "The band gap is indirect, from a point near k = (0.17, 0.01, −0.03) to the zone-boundary point k = (0.5, 0, 0). The least direct gap lies at a point near k = (0.26, 0.04, 0.06). Here k is in the reciprocal axes of the conventional cell."]}, "run_times": {"relaxation_and_ground_state": ["The learned potential PET-MAD, first guess at the structure, which DFT may not use (32 atoms): 13 s on 4 vCPUs (Intel Xeon).", "r²SCAN+rVV10 single point (32 atoms, 24 k-points, spin-polarised): 9 s on 16 vCPUs (AMD EPYC).", "r²SCAN+rVV10 relaxation, 2 runs (32 atoms): 13 s (108 k-points, 2 steps) and 17 s (24 k-points, 11 steps) on 16 vCPUs (AMD EPYC).", "r²SCAN+rVV10 single point with band energies, 2 runs (32 atoms, 24 k-points): 17 s (bands at 73 k-points) and 19 s (bands at 68 k-points) on 16 vCPUs (AMD EPYC).", "Together these used 21 vCPU-minutes."]}}